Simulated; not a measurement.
{"formula": "C7H6O4", "space_group": "P-1", "property": "orbital make-up of the electronic states", "method": {"name": "r²SCAN+rVV10, with Löwdin's projections of the states", "program": "our DFT code", "known_error": "In our tests on 61 crystals, our DFT code and VASP agreed within 0.05 eV on a centre and 1 point on a share nine times in ten, but another choice of orbitals often changes a share by 10 to 60% of itself, and typically moves a centre by 0.1 eV, or by 0.3 for an early metal's d and 0.7 for a metal's p."}, "notes": ["Our DFT code projects the states on free atoms' orbitals, made orthogonal by Löwdin's method, and our own script averages over energy, so counts and shares are approximate.", "A shell's centre is the mean energy of the middle 80% of its filled states, over all its element's atoms, and its marks are the means around their 10% and 90% points. Its count includes its share of the bonds, so a formally empty shell has one too.", "Energies are from the valence-band top, and states are counted down to −12 eV. A shell may have gaps between its marks, so its centre is a mean and needn't be a level. Weight in a distant band can pull a mark far out, and the centre too.", "The shares of the highest filled and the lowest empty state are means over any states that are degenerate with them. Those within 0.3 eV can differ, since a flatter band nearby can outweigh that state.", "The rest of the states lies in shells that aren't named, such as most elements' outer s, or in no orbital, as between the atoms.", "The remaining notes are on the crystal's structure and ground state.", "In a crystal of molecules, the gap in r²SCAN+rVV10 was typically 35 to 45% narrower than by G₀W₀ in our tests."], "caution": "Some of these results are doubtful; see the notes after them.", "values": {"filled_shells": {"C 2p": {"electrons_per_atom": 2.5, "centre_eV": -5.32, "lower_mark_eV": -9.6, "upper_mark_eV": -1.0}, "H 1s": {"electrons_per_atom": 0.5, "centre_eV": -6.87, "lower_mark_eV": -10.7, "upper_mark_eV": -3.8}, "O 2p": {"electrons_per_atom": 4.6, "centre_eV": -5.2, "lower_mark_eV": -9.5, "upper_mark_eV": -2.1}}, "shares_within_0.3_eV_of_the_valence_band_top_percent": {"C 2p": 69, "O 2p": 30, "the rest": 1}, "shares_within_0.3_eV_of_the_conduction_band_bottom_percent": {"C 2p": 73, "O 2p": 22, "the rest": 5}, "shares_of_the_highest_filled_state_percent": {"C 2p": 72, "O 2p": 26, "the rest": 1}, "shares_of_the_lowest_empty_state_percent": {"C 2p": 73, "O 2p": 21, "the rest": 6}}, "structure": {"cell": {"a": 8.225, "b": 9.299, "c": 9.778, "alpha": 67.27, "beta": 68.44, "gamma": 65.69}, "sites": [["C", "2i", 0.0147, 0.1972, 0.4669], ["C", "2i", 0.045, 0.6354, 0.6092], ["C", "2i", 0.0458, 0.1473, 0.0784], ["C", "2i", 0.0717, 0.46, 0.3424], ["C", "2i", 0.1313, 0.2616, 0.0433], ["C", "2i", 0.1279, 0.9829, 0.1487], ["C", "2i", 0.1869, 0.1252, 0.4961], ["C", "2i", 0.2278, 0.5561, 0.6389], ["C", "2i", 0.247, 0.3842, 0.3711], ["C", "2i", 0.2935, 0.934, 0.1855], ["C", "2i", 0.2995, 0.2145, 0.0795], ["C", "2i", 0.3035, 0.2192, 0.4482], ["C", "2i", 0.3807, 0.0492, 0.1535], ["C", "2i", 0.391, 0.3347, 0.0419], ["H", "2i", 0.0788, 0.8726, 0.495], ["H", "2i", 0.084, 0.8153, 0.9498], ["H", "2i", 0.1039, 0.3444, 0.7332], ["H", "2i", 0.0707, 0.3885, -0.0139], ["H", "2i", 0.0647, 0.89, 0.1765], ["H", "2i", 0.2311, -0.0038, 0.5574], ["H", "2i", 0.3056, 0.5927, 0.2907], ["H", "2i", 0.3708, 0.564, 0.96], ["H", "2i", 0.4406, 0.5952, 0.6343], ["H", "2i", 0.4382, 0.1655, 0.4721], ["H", "2i", 0.4155, 0.9127, 0.8407], ["H", "2i", 0.491, 0.746, 0.2678], ["O", "2i", 0.0265, 0.6209, 0.2692], ["O", "2i", 0.2907, 0.4049, 0.6898], ["O", "2i", 0.303, 0.4869, 0.9782], ["O", "2i", 0.3199, 0.6566, 0.6072], ["O", "2i", 0.3638, 0.4735, 0.3215], ["O", "2i", 0.369, 0.773, 0.2532], ["O", "2i", 0.4614, 0.007, 0.8037], ["O", "2i", 0.4565, 0.7043, 0.9315]], "relaxed_in": "r²SCAN+rVV10", "starting_structure": "a measured one from the Crystallography Open Database"}, "ground_state": {"method": "r²SCAN+rVV10", "program": "our DFT code", "energy_above_hull_meV_per_atom": 173, "magnetic_order": "none"}, "notes_on_the_results": {"notes": ["What a shell has below the lowest energy that is counted, as in the 2s bands of N, O and F, is left out, so its count can be short. That limit may run through a band here, so the marks and centres of H 1s may depend on it.", "The remaining notes are on the crystal's structure and ground state.", "Its volume ends 8% smaller than in the measured structure from which it began. The calculation leaves out thermal and zero-point expansion."]}, "run_times": {"this_property": ["Our DFT code, r²SCAN+rVV10 single point with density of states (68 atoms, 36 k-points, 392-point k-mesh for the density of states): 6.2 min on 16 vCPUs (Intel Xeon)."]}}